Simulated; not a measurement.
{"formula": "La3Fe4CmO12", "space_group": "Pm", "property": "Bader charges", "method": {"name": "r²SCAN+U (U = 2.5 eV on Fe), with Bader's analysis of the density", "program": "our DFT code", "known_error": "In our tests on over 100 crystals, our DFT code's and VASP's mean charges of an element differed by 0.01 e in the median, and by about 0.3 e at most, in perchlorates, where our DFT code's match a calculation with all the electrons."}, "notes": ["A Bader charge is not an oxidation state: in a salt it's usually smaller, and in an alloy it also counts how the atoms share the space.", "Our own script averages the atoms' charges, and gives any maximum of the density on a bond between two like atoms of a non-metal or metalloid to those atoms.", "The values leave out spin–orbit coupling.", "The remaining notes are on the crystal's structure and ground state.", "Nearly all the compounds of Cm from which the hull is built are copies of like elements' compounds, so a missing competing phase is likelier than usual.", "In our tests on oxides, the gap in r²SCAN with a U missed measured ones by 0.5 eV on average, and was about as often too wide as too narrow.", "With spin–orbit coupling a gap in r²SCAN+U is usually too narrow, so it needn't be nearer the real one than the gap without.", "r²SCAN+U can choose the wrong magnetic order, or give one to a crystal that really has none."], "caution": "The crystal's structure or ground state is in some doubt; see the notes after the results.", "structure": {"cell": {"a": 5.525, "b": 7.847, "c": 5.599, "beta": 90.15}, "sites": [["La", "1a", 0, 0, 0], ["La", "1a", 0.4838, 0, 0.4963], ["La", "1b", 0.5005, 0.5, 0.5723], ["Fe", "2c", 0.4914, 0.252, 0.0339], ["Fe", "2c", 0.9937, 0.2514, 0.5367], ["Cm", "1b", 0.9804, 0.5, 0.0827], ["O", "1a", 0.5691, 0, 0.0494], ["O", "1a", 0.915, 0, 0.554], ["O", "1b", 0.0704, 0.5, 0.5075], ["O", "1b", 0.4001, 0.5, 0.0167], ["O", "2c", 0.2064, 0.2087, 0.2474], ["O", "2c", 0.283, 0.2091, 0.7444], ["O", "2c", 0.7088, 0.2936, 0.3189], ["O", "2c", 0.7841, 0.2977, 0.8262]], "relaxed_in": "r²SCAN+U (U = 2.5 eV on Fe)", "starting_structure": "a guess, made by putting other elements into another crystal's structure, with its cell estimated from like compounds, by learned potentials and a fit to DFT's volumes"}, "values": {"mean_charges_e": {"La": 2.15, "Fe": 1.89, "Cm": 2.13, "O": -1.34}, "mean_basin_volumes_Å3": {"La": 17.4, "Fe": 7.3, "Cm": 16.6, "O": 12.1}}, "ground_state": {"method": "r²SCAN+U", "program": "our DFT code", "energy_above_hull_meV_per_atom": 3, "magnetic_order": "ferrimagnetic", "kind_of_order_is_decided_in_this_method": false}, "notes_on_the_results": {"notes": ["The remaining notes are on the crystal's structure and ground state.", "The magnetic order is undecided, since most of the net moment is that of Cm spins, alone or in chains or layers, on which the other spins' couplings largely cancel, and no order was obtained that differs only in that these alternate."]}, "run_times": {"this_property": ["Our DFT code, r²SCAN+U single point with Bader charges (20 atoms, 150 k-points, spin-polarised): 2.7 min on 16 vCPUs (Intel Xeon)."]}}